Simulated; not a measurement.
{"formula": "K2B4O7", "space_group": "P-1", "property": "orbital make-up of the electronic states", "method": {"name": "r²SCAN, with Löwdin's projections of the states", "program": "our DFT code", "known_error": "In our tests on 61 crystals, our DFT code and VASP agreed within 0.05 eV on a centre and 1 point on a share nine times in ten, but another choice of orbitals often changes a share by 10 to 60% of itself, and typically moves a centre by 0.1 eV, or by 0.3 for an early metal's d and 0.7 for a metal's p."}, "notes": ["Our DFT code projects the states on free atoms' orbitals, made orthogonal by Löwdin's method, and our own script averages over energy, so counts and shares are approximate.", "A shell's centre is the mean energy of the middle 80% of its filled states, over all its element's atoms, and its marks are the means around their 10% and 90% points. Its count includes its share of the bonds, so a formally empty shell has one too.", "What a shell has below the lowest energy that is counted, as in the 2s bands of N, O and F, is left out, so its count can be short.", "Energies are from the valence-band top, and states are counted down to −12 eV, or −17 for K 3p. A shell may have gaps between its marks, so its centre is a mean and needn't be a level. Weight in a distant band can pull a mark far out, and the centre too.", "The shares of the highest filled and the lowest empty state are means over any states that are degenerate with them. Those within 0.3 eV can differ, since a flatter band nearby can outweigh that state.", "The remaining notes are on the crystal's structure and ground state.", "The gap in r²SCAN is typically 20 to 30% too narrow, by our tests."], "caution": "Some of these results are doubtful; see the notes after them.", "values": {"filled_shells": {"K 3p": {"electrons_per_atom": 6.0, "centre_eV": -11.45, "lower_mark_eV": -12.0, "upper_mark_eV": -11.0}, "B 2p": {"electrons_per_atom": 1.1, "centre_eV": -5.07, "lower_mark_eV": -7.5, "upper_mark_eV": -2.4}, "O 2p": {"electrons_per_atom": 5.0, "centre_eV": -2.93, "lower_mark_eV": -7.2, "upper_mark_eV": -0.5}}, "shares_within_0.3_eV_of_the_valence_band_top_percent": {"O 2p": 97, "B 2p": 1, "the rest": 2}, "shares_within_0.3_eV_of_the_conduction_band_bottom_percent": {"O 2p": 3, "B 2p": 2, "the rest": 94}, "shares_of_the_highest_filled_state_percent": {"O 2p": 98, "B 2p": 1, "the rest": 2}, "shares_of_the_lowest_empty_state_percent": {"O 2p": 2, "B 2p": 2, "the rest": 97}}, "structure": {"cell": {"a": 6.5, "b": 9.599, "c": 10.398, "alpha": 89.38, "beta": 77.34, "gamma": 78.8}, "sites": [["K", "2i", 0.1293, 0.1254, 0.0414], ["K", "2i", 0.1628, 0.5226, 0.1275], ["K", "2i", 0.2474, 1.0035, 0.4053], ["K", "2i", 0.2897, 0.6268, 0.5027], ["B", "2i", 0.0492, 0.1536, 0.7313], ["B", "2i", 0.1684, 0.3006, 0.5461], ["B", "2i", 0.3094, 0.9104, 0.7295], ["B", "2i", 0.3141, 0.3128, 0.7484], ["B", "2i", 0.3672, 0.8084, 0.1577], ["B", "2i", 0.3756, 0.5556, 0.8126], ["B", "2i", 0.3841, 0.2986, 0.3148], ["B", "2i", 0.4437, 0.7775, 0.9059], ["O", "2i", 0.0124, 0.2292, 0.6093], ["O", "2i", 0.1523, 0.8693, 0.1822], ["O", "2i", 0.1555, 0.231, 0.8044], ["O", "2i", 0.1755, 0.0111, 0.677], ["O", "2i", 0.1807, 0.321, 0.4135], ["O", "2i", 0.2689, 0.4454, 0.8312], ["O", "2i", 0.3006, 0.9021, 0.8619], ["O", "2i", 0.3006, 0.3515, 0.6104], ["O", "2i", 0.3286, 0.6552, 0.9138], ["O", "2i", 0.3516, 0.2554, 0.19], ["O", "2i", 0.4557, 0.8148, 0.6395], ["O", "2i", 0.4601, 0.763, 0.2611], ["O", "2i", 0.4729, 0.4326, 0.3006], ["O", "2i", 0.4886, 0.8026, 0.0326]], "relaxed_in": "r²SCAN", "starting_structure": "a measured one from the Crystallography Open Database"}, "ground_state": {"method": "r²SCAN", "program": "our DFT code", "energy_above_hull_meV_per_atom": 0, "magnetic_order": "none"}, "notes_on_the_results": {"notes": ["The highest energy at which K 3p holds most of the states is −10.82 eV, and the next band begins 1.75 eV above that.", "The rest of the states lies in shells that aren't named, such as most elements' outer s, or in no orbital, as between the atoms. At the conduction-band bottom it is so large that the named shells are a poor description. Most metals' empty p shells aren't projected on, so their neighbours' counts and shares take in part of that weight."]}, "run_times": {"this_property": ["Our DFT code, r²SCAN single point with density of states (52 atoms, 36 k-points, 324-point k-mesh for the density of states): 6.2 min on 16 vCPUs (AMD EPYC)."]}}